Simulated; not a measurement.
{"series": "on β-Si₃N₄(0001) with 6.0 NH₂ and 6.0 NH per nm²: a precursor of Si binds at N–H and loses Cl as HCl", "what_changes": "the rest of the precursor", "about": "These values are gathered from the members' own records, and the series may have further members that aren't given here. A pair of members is compared in the methods that have both. The methods disagree on it if two put it in opposite orders, each by more than any stated margin, and it's otherwise too close to tell if one is within that margin. Signs are counted likewise. A percentage is null where the mean size is within the margin. Agreement between methods doesn't show that they're right.", "quantities": [{"quantity": "the barrier from the lowest earlier minimum on the surface to the saddle, in eV", "methods_and_checks": [{"for": ["Si(nPr)Cl₃", "SiHCl₃", "SiH₂Cl₂", "SiMe₃Cl", "Si₂Cl₆"], "about": "Plane-wave PAW DFT on slabs in the DFT code, with no zero-point terms. A learned potential proposed the structures, r²SCAN+rVV10 converged them, and any other method is a single point on those. This sort of step missed our check against measurements. Against 4 measured apparent activation energies, of silanes with silica's OH and of water with Al–CH₃, with zero-point terms added, r²SCAN+rVV10 was off by 0.27 eV on average (31% of their mean size), and too low in 2. On the same structures the error was 0.26 eV (30%) in HSE06-D3(BJ), 0.28 eV (33%) in rev-vdW-DF2, 0.48 eV (56%) in RPBE. Of 5 differences over 0.3 eV between those cases, r²SCAN+rVV10 had the right sign in 3, and was off by 0.45 eV (55%) on average. One reference was measured in supercritical CO₂, and one is our slope through two measured rates. No barrier of a metal precursor, or on a nitride, was checked. As a rough test of energies, one molecule's ligand exchanges in r²SCAN+rVV10 released this share of a whole cycle's measured heat, which includes the film's condensation: 72% for Al₂O₃. RPBE has no dispersion term, so can put a state that dispersion binds, as it does a large adsorbed molecule, far too high. The methods' agreement is therefore also counted without it. A value “on a cluster” is a hybrid's on the slab, corrected to the named method on a cluster that is cut from it, and so isn't independent of that hybrid's."}, {"for": ["SiCl₄"], "about": "Plane-wave PAW DFT on slabs in the DFT code, with no zero-point terms. A learned potential proposed the structures, r²SCAN+rVV10 converged them, and any other method is a single point on those. This sort of step missed our check against measurements. Against 4 measured apparent activation energies, of silanes with silica's OH and of water with Al–CH₃, with zero-point terms added, r²SCAN+rVV10 was off by 0.27 eV on average (31% of their mean size), and too low in 2. On the same structures the error was 0.26 eV (30%) in HSE06-D3(BJ), 0.28 eV (33%) in rev-vdW-DF2, 0.48 eV (56%) in RPBE. Of 5 differences over 0.3 eV between those cases, r²SCAN+rVV10 had the right sign in 3, and was off by 0.45 eV (55%) on average. One reference was measured in supercritical CO₂, and one is our slope through two measured rates. No barrier of a metal precursor, or on a nitride, was checked. As a rough test of energies, one molecule's ligand exchanges in r²SCAN+rVV10 released this share of a whole cycle's measured heat, which includes the film's condensation: 72% for Al₂O₃. RPBE has no dispersion term, so can put a state that dispersion binds, as it does a large adsorbed molecule, far too high. The methods' agreement is therefore also counted without it."}], "members": [{"member": "Si(nPr)Cl₃", "note": "Its own record lists a doubt.", "r²SCAN+rVV10": 0.54, "CCSD(T) on a cluster": 0.57, "HSE06-D3(BJ)": 0.51, "rev-vdW-DF2": 0.57, "RPBE": 1.27, "ωB97M-V": 0.55}, {"member": "SiCl₄", "note": "Its own record lists a doubt.", "r²SCAN+rVV10": 0.19, "HSE06-D3(BJ)": 0.23, "rev-vdW-DF2": 0.21, "RPBE": 0.27, "ωB97M-V": 0.22}, {"member": "SiHCl₃", "note": "Its own record lists a doubt. A deeper minimum, in which a bond had already parted, isn't counted.", "r²SCAN+rVV10": 0.38, "CCSD(T) on a cluster": 0.6, "HSE06-D3(BJ)": 0.32, "rev-vdW-DF2": 0.31, "RPBE": 0.35, "ωB97M-V": 0.6}, {"member": "SiH₂Cl₂", "note": "Its own record lists a doubt. Its saddle is very loose, or another motion's.", "r²SCAN+rVV10": 0.35, "CCSD(T) on a cluster": 0.37, "HSE06-D3(BJ)": 0.36, "rev-vdW-DF2": 0.32, "RPBE": 0.64, "ωB97M-V": 0.39}, {"member": "SiMe₃Cl", "r²SCAN+rVV10": 1.04, "CCSD(T) on a cluster": 1.06, "HSE06-D3(BJ)": 1.02, "rev-vdW-DF2": 1.04, "RPBE": 1.66, "ωB97M-V": 1.1}, {"member": "Si₂Cl₆", "note": "Its own record lists a doubt.", "r²SCAN+rVV10": 0.62, "CCSD(T) on a cluster": 0.57, "HSE06-D3(BJ)": 0.71, "rev-vdW-DF2": 0.65, "RPBE": 1.28, "ωB97M-V": 0.64}], "agreement": {"margin": 0.03, "all methods but CCSD(T) on a cluster and RPBE": {"on_each_member's_sign": {"agree": 6, "disagree": 0}, "on_each_pair's_order": {"agree": 13, "disagree": 2}}, "all methods": {"on_each_member's_sign": {"agree": 6, "disagree": 0}, "on_each_pair's_order": {"agree": 11, "disagree": 2, "too_close_to_tell": 2}}, "HSE06-D3(BJ) against r²SCAN+rVV10": {"on_each_member's_sign": {"agree": 6, "disagree": 0}, "on_each_pair's_order": {"agree": 14, "disagree": 0, "too_close_to_tell": 1}, "mean_difference": 0.005, "mean_absolute_difference_as_percent_of_the_mean_size": 8.0, "mean_absolute_difference_in_changes_between_members_as_percent_of_their_mean_size": 19.0}, "rev-vdW-DF2 against r²SCAN+rVV10": {"on_each_member's_sign": {"agree": 6, "disagree": 0}, "on_each_pair's_order": {"agree": 14, "disagree": 0, "too_close_to_tell": 1}, "mean_difference": -0.00333, "mean_absolute_difference_as_percent_of_the_mean_size": 5.8, "mean_absolute_difference_in_changes_between_members_as_percent_of_their_mean_size": 13.4}, "ωB97M-V against r²SCAN+rVV10": {"on_each_member's_sign": {"agree": 6, "disagree": 0}, "on_each_pair's_order": {"agree": 13, "disagree": 1, "too_close_to_tell": 1}, "mean_difference": 0.0633, "mean_absolute_difference_as_percent_of_the_mean_size": 12.2, "mean_absolute_difference_in_changes_between_members_as_percent_of_their_mean_size": 22.6}, "RPBE against r²SCAN+rVV10": {"on_each_member's_sign": {"agree": 6, "disagree": 0}, "on_each_pair's_order": {"agree": 13, "disagree": 0, "too_close_to_tell": 2}, "mean_difference": 0.392, "mean_absolute_difference_as_percent_of_the_mean_size": 77.2, "mean_absolute_difference_in_changes_between_members_as_percent_of_their_mean_size": 112.5}, "CCSD(T) on a cluster against r²SCAN+rVV10": {"on_each_member's_sign": {"agree": 5, "disagree": 0}, "on_each_pair's_order": {"agree": 6, "disagree": 0, "too_close_to_tell": 4}, "mean_difference": 0.048, "mean_absolute_difference_as_percent_of_the_mean_size": 11.6, "mean_absolute_difference_in_changes_between_members_as_percent_of_their_mean_size": 34.0}}}, {"quantity": "the largest rise on the whole way from the reactants to the products, any desorption included, in eV", "methods_and_checks": [{"for": ["Si(nPr)Cl₃", "SiHCl₃", "SiH₂Cl₂", "SiMe₃Cl", "Si₂Cl₆"], "about": "Plane-wave PAW DFT on slabs in the DFT code, with no zero-point terms. A learned potential proposed the structures, r²SCAN+rVV10 converged them, and any other method is a single point on those. This sort of step missed our check against measurements. Against 4 measured apparent activation energies, of silanes with silica's OH and of water with Al–CH₃, with zero-point terms added, r²SCAN+rVV10 was off by 0.27 eV on average (31% of their mean size), and too low in 2. On the same structures the error was 0.26 eV (30%) in HSE06-D3(BJ), 0.28 eV (33%) in rev-vdW-DF2, 0.48 eV (56%) in RPBE. Of 5 differences over 0.3 eV between those cases, r²SCAN+rVV10 had the right sign in 3, and was off by 0.45 eV (55%) on average. One reference was measured in supercritical CO₂, and one is our slope through two measured rates. No barrier of a metal precursor, or on a nitride, was checked. As a rough test of energies, one molecule's ligand exchanges in r²SCAN+rVV10 released this share of a whole cycle's measured heat, which includes the film's condensation: 72% for Al₂O₃. RPBE has no dispersion term, so can put a state that dispersion binds, as it does a large adsorbed molecule, far too high. The methods' agreement is therefore also counted without it. A value “on a cluster” is a hybrid's on the slab, corrected to the named method on a cluster that is cut from it, and so isn't independent of that hybrid's."}, {"for": ["SiCl₄"], "about": "Plane-wave PAW DFT on slabs in the DFT code, with no zero-point terms. A learned potential proposed the structures, r²SCAN+rVV10 converged them, and any other method is a single point on those. This sort of step missed our check against measurements. Against 4 measured apparent activation energies, of silanes with silica's OH and of water with Al–CH₃, with zero-point terms added, r²SCAN+rVV10 was off by 0.27 eV on average (31% of their mean size), and too low in 2. On the same structures the error was 0.26 eV (30%) in HSE06-D3(BJ), 0.28 eV (33%) in rev-vdW-DF2, 0.48 eV (56%) in RPBE. Of 5 differences over 0.3 eV between those cases, r²SCAN+rVV10 had the right sign in 3, and was off by 0.45 eV (55%) on average. One reference was measured in supercritical CO₂, and one is our slope through two measured rates. No barrier of a metal precursor, or on a nitride, was checked. As a rough test of energies, one molecule's ligand exchanges in r²SCAN+rVV10 released this share of a whole cycle's measured heat, which includes the film's condensation: 72% for Al₂O₃. RPBE has no dispersion term, so can put a state that dispersion binds, as it does a large adsorbed molecule, far too high. The methods' agreement is therefore also counted without it."}], "members": [{"member": "Si(nPr)Cl₃", "note": "Other bonds changed too, so its value isn't this step's."}, {"member": "SiCl₄", "note": "Its own record lists a doubt.", "r²SCAN+rVV10": 0.19, "HSE06-D3(BJ)": 0.23, "rev-vdW-DF2": 0.21, "RPBE": 1.15, "ωB97M-V": 0.22}, {"member": "SiHCl₃", "note": "Its own record lists a doubt. A deeper minimum, in which a bond had already parted, isn't counted.", "r²SCAN+rVV10": 0.63, "CCSD(T) on a cluster": 0.6, "HSE06-D3(BJ)": 0.63, "rev-vdW-DF2": 0.51, "RPBE": 0.75, "ωB97M-V": 0.6}, {"member": "SiH₂Cl₂", "note": "Its own record lists a doubt.", "r²SCAN+rVV10": 0.72, "CCSD(T) on a cluster": 0.56, "HSE06-D3(BJ)": 0.72, "rev-vdW-DF2": 0.59, "RPBE": 0.86, "ωB97M-V": 0.63}, {"member": "SiMe₃Cl", "r²SCAN+rVV10": 1.04, "CCSD(T) on a cluster": 1.06, "HSE06-D3(BJ)": 1.02, "rev-vdW-DF2": 1.04, "RPBE": 1.83, "ωB97M-V": 1.1}, {"member": "Si₂Cl₆", "note": "Other bonds changed too, so its value isn't this step's."}], "agreement": {"margin": 0.03, "all methods but RPBE and CCSD(T) on a cluster": {"on_each_member's_sign": {"agree": 4, "disagree": 0}, "on_each_pair's_order": {"agree": 5, "disagree": 0, "too_close_to_tell": 1}}, "all methods": {"on_each_member's_sign": {"agree": 4, "disagree": 0}, "on_each_pair's_order": {"agree": 3, "disagree": 3}}, "HSE06-D3(BJ) against r²SCAN+rVV10": {"on_each_member's_sign": {"agree": 4, "disagree": 0}, "on_each_pair's_order": {"agree": 6, "disagree": 0}, "mean_difference": 0.005, "mean_absolute_difference_as_percent_of_the_mean_size": 2.3, "mean_absolute_difference_in_changes_between_members_as_percent_of_their_mean_size": 6.8}, "rev-vdW-DF2 against r²SCAN+rVV10": {"on_each_member's_sign": {"agree": 4, "disagree": 0}, "on_each_pair's_order": {"agree": 6, "disagree": 0}, "mean_difference": -0.0575, "mean_absolute_difference_as_percent_of_the_mean_size": 10.5, "mean_absolute_difference_in_changes_between_members_as_percent_of_their_mean_size": 21.6}, "ωB97M-V against r²SCAN+rVV10": {"on_each_member's_sign": {"agree": 4, "disagree": 0}, "on_each_pair's_order": {"agree": 5, "disagree": 0, "too_close_to_tell": 1}, "mean_difference": -0.0075, "mean_absolute_difference_as_percent_of_the_mean_size": 8.1, "mean_absolute_difference_in_changes_between_members_as_percent_of_their_mean_size": 19.3}, "RPBE against r²SCAN+rVV10": {"on_each_member's_sign": {"agree": 4, "disagree": 0}, "on_each_pair's_order": {"agree": 4, "disagree": 2}, "mean_difference": 0.502, "mean_absolute_difference_as_percent_of_the_mean_size": 77.9, "mean_absolute_difference_in_changes_between_members_as_percent_of_their_mean_size": 120.1}, "CCSD(T) on a cluster against r²SCAN+rVV10": {"on_each_member's_sign": {"agree": 3, "disagree": 0}, "on_each_pair's_order": {"agree": 2, "disagree": 1}, "mean_difference": -0.0567, "mean_absolute_difference_as_percent_of_the_mean_size": 8.8, "mean_absolute_difference_in_changes_between_members_as_percent_of_their_mean_size": 43.9}}}, {"quantity": "the saddle's energy from the gas, in eV", "methods_and_checks": [{"for": ["Si(nPr)Cl₃", "SiHCl₃", "SiH₂Cl₂", "SiMe₃Cl", "Si₂Cl₆"], "about": "Plane-wave PAW DFT on slabs in the DFT code, with no zero-point terms. A learned potential proposed the structures, r²SCAN+rVV10 converged them, and any other method is a single point on those. This sort of step missed our check against measurements. Against 4 measured apparent activation energies, of silanes with silica's OH and of water with Al–CH₃, with zero-point terms added, r²SCAN+rVV10 was off by 0.27 eV on average (31% of their mean size), and too low in 2. On the same structures the error was 0.26 eV (30%) in HSE06-D3(BJ), 0.28 eV (33%) in rev-vdW-DF2, 0.48 eV (56%) in RPBE. Of 5 differences over 0.3 eV between those cases, r²SCAN+rVV10 had the right sign in 3, and was off by 0.45 eV (55%) on average. One reference was measured in supercritical CO₂, and one is our slope through two measured rates. No barrier of a metal precursor, or on a nitride, was checked. As a rough test of energies, one molecule's ligand exchanges in r²SCAN+rVV10 released this share of a whole cycle's measured heat, which includes the film's condensation: 72% for Al₂O₃. RPBE has no dispersion term, so can put a state that dispersion binds, as it does a large adsorbed molecule, far too high. The methods' agreement is therefore also counted without it. A value “on a cluster” is a hybrid's on the slab, corrected to the named method on a cluster that is cut from it, and so isn't independent of that hybrid's."}, {"for": ["SiCl₄"], "about": "Plane-wave PAW DFT on slabs in the DFT code, with no zero-point terms. A learned potential proposed the structures, r²SCAN+rVV10 converged them, and any other method is a single point on those. This sort of step missed our check against measurements. Against 4 measured apparent activation energies, of silanes with silica's OH and of water with Al–CH₃, with zero-point terms added, r²SCAN+rVV10 was off by 0.27 eV on average (31% of their mean size), and too low in 2. On the same structures the error was 0.26 eV (30%) in HSE06-D3(BJ), 0.28 eV (33%) in rev-vdW-DF2, 0.48 eV (56%) in RPBE. Of 5 differences over 0.3 eV between those cases, r²SCAN+rVV10 had the right sign in 3, and was off by 0.45 eV (55%) on average. One reference was measured in supercritical CO₂, and one is our slope through two measured rates. No barrier of a metal precursor, or on a nitride, was checked. As a rough test of energies, one molecule's ligand exchanges in r²SCAN+rVV10 released this share of a whole cycle's measured heat, which includes the film's condensation: 72% for Al₂O₃. RPBE has no dispersion term, so can put a state that dispersion binds, as it does a large adsorbed molecule, far too high. The methods' agreement is therefore also counted without it."}], "members": [{"member": "Si(nPr)Cl₃", "note": "Its own record lists a doubt.", "r²SCAN+rVV10": 0.0, "CCSD(T) on a cluster": -0.01, "HSE06-D3(BJ)": -0.11, "rev-vdW-DF2": 0.1, "RPBE": 1.52, "ωB97M-V": -0.04}, {"member": "SiCl₄", "note": "Its own record lists a doubt.", "r²SCAN+rVV10": -0.14, "HSE06-D3(BJ)": -0.25, "rev-vdW-DF2": -0.08, "RPBE": 1.14, "ωB97M-V": -0.21}, {"member": "SiHCl₃", "note": "Its own record lists a doubt. A deeper minimum, in which a bond had already parted, isn't counted.", "r²SCAN+rVV10": -0.25, "CCSD(T) on a cluster": -0.09, "HSE06-D3(BJ)": -0.41, "rev-vdW-DF2": -0.2, "RPBE": 0.75, "ωB97M-V": -0.11}, {"member": "SiH₂Cl₂", "note": "Its own record lists a doubt. Its saddle is very loose, or another motion's.", "r²SCAN+rVV10": -0.2, "CCSD(T) on a cluster": -0.12, "HSE06-D3(BJ)": -0.33, "rev-vdW-DF2": -0.14, "RPBE": 0.86, "ωB97M-V": -0.15}, {"member": "SiMe₃Cl", "r²SCAN+rVV10": 0.6, "CCSD(T) on a cluster": 0.59, "HSE06-D3(BJ)": 0.5, "rev-vdW-DF2": 0.64, "RPBE": 1.83, "ωB97M-V": 0.63}, {"member": "Si₂Cl₆", "note": "Its own record lists a doubt.", "r²SCAN+rVV10": -0.16, "CCSD(T) on a cluster": -0.18, "HSE06-D3(BJ)": -0.33, "rev-vdW-DF2": -0.03, "RPBE": 1.53, "ωB97M-V": -0.18}], "agreement": {"margin": 0.03, "all methods but CCSD(T) on a cluster and RPBE": {"on_each_member's_sign": {"agree": 4, "disagree": 1, "too_close_to_tell": 1}, "on_each_pair's_order": {"agree": 9, "disagree": 5, "too_close_to_tell": 1}}, "all methods": {"on_each_member's_sign": {"agree": 1, "disagree": 5}, "on_each_pair's_order": {"agree": 8, "disagree": 6, "too_close_to_tell": 1}}, "HSE06-D3(BJ) against r²SCAN+rVV10": {"on_each_member's_sign": {"agree": 5, "disagree": 0, "too_close_to_tell": 1}, "on_each_pair's_order": {"agree": 13, "disagree": 0, "too_close_to_tell": 2}, "mean_difference": -0.13, "mean_absolute_difference_as_percent_of_the_mean_size": 57.8, "mean_absolute_difference_in_changes_between_members_as_percent_of_their_mean_size": 10.7}, "rev-vdW-DF2 against r²SCAN+rVV10": {"on_each_member's_sign": {"agree": 4, "disagree": 0, "too_close_to_tell": 2}, "on_each_pair's_order": {"agree": 14, "disagree": 0, "too_close_to_tell": 1}, "mean_difference": 0.0733, "mean_absolute_difference_as_percent_of_the_mean_size": 32.6, "mean_absolute_difference_in_changes_between_members_as_percent_of_their_mean_size": 12.3}, "ωB97M-V against r²SCAN+rVV10": {"on_each_member's_sign": {"agree": 5, "disagree": 0, "too_close_to_tell": 1}, "on_each_pair's_order": {"agree": 9, "disagree": 4, "too_close_to_tell": 2}, "mean_difference": 0.015, "mean_absolute_difference_as_percent_of_the_mean_size": 25.9, "mean_absolute_difference_in_changes_between_members_as_percent_of_their_mean_size": 28.1}, "RPBE against r²SCAN+rVV10": {"on_each_member's_sign": {"agree": 1, "disagree": 4, "too_close_to_tell": 1}, "on_each_pair's_order": {"agree": 13, "disagree": 0, "too_close_to_tell": 2}, "mean_difference": 1.3, "mean_absolute_difference_as_percent_of_the_mean_size": 576.3, "mean_absolute_difference_in_changes_between_members_as_percent_of_their_mean_size": 100.2}, "CCSD(T) on a cluster against r²SCAN+rVV10": {"on_each_member's_sign": {"agree": 4, "disagree": 0, "too_close_to_tell": 1}, "on_each_pair's_order": {"agree": 7, "disagree": 2, "too_close_to_tell": 1}, "mean_difference": 0.04, "mean_absolute_difference_as_percent_of_the_mean_size": 23.1, "mean_absolute_difference_in_changes_between_members_as_percent_of_their_mean_size": 23.7}}}, {"quantity": "the adsorption energy, in eV", "methods_and_checks": [{"for": ["Si(nPr)Cl₃", "SiHCl₃", "SiH₂Cl₂", "SiMe₃Cl", "Si₂Cl₆"], "about": "Plane-wave PAW DFT on slabs in the DFT code, with no zero-point terms. A learned potential proposed the structures, r²SCAN+rVV10 converged them, and any other method is a single point on those. This sort of step missed our check against measurements. Against 4 measured apparent activation energies, of silanes with silica's OH and of water with Al–CH₃, with zero-point terms added, r²SCAN+rVV10 was off by 0.27 eV on average (31% of their mean size), and too low in 2. On the same structures the error was 0.26 eV (30%) in HSE06-D3(BJ), 0.28 eV (33%) in rev-vdW-DF2, 0.48 eV (56%) in RPBE. Of 5 differences over 0.3 eV between those cases, r²SCAN+rVV10 had the right sign in 3, and was off by 0.45 eV (55%) on average. One reference was measured in supercritical CO₂, and one is our slope through two measured rates. No barrier of a metal precursor, or on a nitride, was checked. As a rough test of energies, one molecule's ligand exchanges in r²SCAN+rVV10 released this share of a whole cycle's measured heat, which includes the film's condensation: 72% for Al₂O₃. RPBE has no dispersion term, so can put a state that dispersion binds, as it does a large adsorbed molecule, far too high. The methods' agreement is therefore also counted without it. A value “on a cluster” is a hybrid's on the slab, corrected to the named method on a cluster that is cut from it, and so isn't independent of that hybrid's."}, {"for": ["SiCl₄"], "about": "Plane-wave PAW DFT on slabs in the DFT code, with no zero-point terms. A learned potential proposed the structures, r²SCAN+rVV10 converged them, and any other method is a single point on those. This sort of step missed our check against measurements. Against 4 measured apparent activation energies, of silanes with silica's OH and of water with Al–CH₃, with zero-point terms added, r²SCAN+rVV10 was off by 0.27 eV on average (31% of their mean size), and too low in 2. On the same structures the error was 0.26 eV (30%) in HSE06-D3(BJ), 0.28 eV (33%) in rev-vdW-DF2, 0.48 eV (56%) in RPBE. Of 5 differences over 0.3 eV between those cases, r²SCAN+rVV10 had the right sign in 3, and was off by 0.45 eV (55%) on average. One reference was measured in supercritical CO₂, and one is our slope through two measured rates. No barrier of a metal precursor, or on a nitride, was checked. As a rough test of energies, one molecule's ligand exchanges in r²SCAN+rVV10 released this share of a whole cycle's measured heat, which includes the film's condensation: 72% for Al₂O₃. RPBE has no dispersion term, so can put a state that dispersion binds, as it does a large adsorbed molecule, far too high. The methods' agreement is therefore also counted without it."}], "members": [{"member": "Si(nPr)Cl₃", "note": "Its own record lists a doubt.", "r²SCAN+rVV10": -0.54, "CCSD(T) on a cluster": -0.58, "HSE06-D3(BJ)": -0.62, "rev-vdW-DF2": -0.47, "RPBE": 0.25, "ωB97M-V": -0.58}, {"member": "SiCl₄", "note": "Its own record lists a doubt.", "r²SCAN+rVV10": -0.43, "HSE06-D3(BJ)": -0.64, "rev-vdW-DF2": -0.36, "RPBE": 0.87, "ωB97M-V": -0.45}, {"member": "SiHCl₃", "note": "Its own record lists a doubt. A deeper minimum, in which a bond had already parted, isn't counted.", "r²SCAN+rVV10": -0.63, "CCSD(T) on a cluster": -0.69, "HSE06-D3(BJ)": -0.73, "rev-vdW-DF2": -0.51, "RPBE": 0.4, "ωB97M-V": -0.72}, {"member": "SiH₂Cl₂", "note": "Its own record lists a doubt.", "r²SCAN+rVV10": -0.55, "CCSD(T) on a cluster": -0.49, "HSE06-D3(BJ)": -0.72, "rev-vdW-DF2": -0.46, "RPBE": 0.47, "ωB97M-V": -0.54}, {"member": "SiMe₃Cl", "r²SCAN+rVV10": -0.44, "CCSD(T) on a cluster": -0.47, "HSE06-D3(BJ)": -0.52, "rev-vdW-DF2": -0.4, "RPBE": 0.16, "ωB97M-V": -0.47}, {"member": "Si₂Cl₆", "note": "Its own record lists a doubt.", "r²SCAN+rVV10": -0.78, "CCSD(T) on a cluster": -0.75, "HSE06-D3(BJ)": -1.04, "rev-vdW-DF2": -0.69, "RPBE": 0.84, "ωB97M-V": -0.82}], "agreement": {"margin": 0.03, "all methods but CCSD(T) on a cluster and RPBE": {"on_each_member's_sign": {"agree": 6, "disagree": 0}, "on_each_pair's_order": {"agree": 11, "disagree": 2, "too_close_to_tell": 2}}, "all methods": {"on_each_member's_sign": {"agree": 0, "disagree": 6}, "on_each_pair's_order": {"agree": 2, "disagree": 10, "too_close_to_tell": 3}}, "HSE06-D3(BJ) against r²SCAN+rVV10": {"on_each_member's_sign": {"agree": 6, "disagree": 0}, "on_each_pair's_order": {"agree": 11, "disagree": 0, "too_close_to_tell": 4}, "mean_difference": -0.15, "mean_absolute_difference_as_percent_of_the_mean_size": 26.7, "mean_absolute_difference_in_changes_between_members_as_percent_of_their_mean_size": 58.4}, "rev-vdW-DF2 against r²SCAN+rVV10": {"on_each_member's_sign": {"agree": 6, "disagree": 0}, "on_each_pair's_order": {"agree": 13, "disagree": 0, "too_close_to_tell": 2}, "mean_difference": 0.08, "mean_absolute_difference_as_percent_of_the_mean_size": 14.2, "mean_absolute_difference_in_changes_between_members_as_percent_of_their_mean_size": 20.6}, "ωB97M-V against r²SCAN+rVV10": {"on_each_member's_sign": {"agree": 6, "disagree": 0}, "on_each_pair's_order": {"agree": 13, "disagree": 0, "too_close_to_tell": 2}, "mean_difference": -0.035, "mean_absolute_difference_as_percent_of_the_mean_size": 6.8, "mean_absolute_difference_in_changes_between_members_as_percent_of_their_mean_size": 24.5}, "RPBE against r²SCAN+rVV10": {"on_each_member's_sign": {"agree": 0, "disagree": 6}, "on_each_pair's_order": {"agree": 4, "disagree": 8, "too_close_to_tell": 3}, "mean_difference": 1.06, "mean_absolute_difference_as_percent_of_the_mean_size": 188.7, "mean_absolute_difference_in_changes_between_members_as_percent_of_their_mean_size": 285.0}, "CCSD(T) on a cluster against r²SCAN+rVV10": {"on_each_member's_sign": {"agree": 5, "disagree": 0}, "on_each_pair's_order": {"agree": 8, "disagree": 0, "too_close_to_tell": 2}, "mean_difference": -0.008, "mean_absolute_difference_as_percent_of_the_mean_size": 7.5, "mean_absolute_difference_in_changes_between_members_as_percent_of_their_mean_size": 40.3}}}, {"quantity": "the reaction energy, in eV", "methods_and_checks": [{"for": ["Si(nPr)Cl₃", "SiHCl₃", "SiH₂Cl₂", "SiMe₃Cl", "Si₂Cl₆"], "about": "Plane-wave PAW DFT on slabs in the DFT code, with no zero-point terms. A learned potential proposed the structures, r²SCAN+rVV10 converged them, and any other method is a single point on those. This sort of step missed our check against measurements. Against 4 measured apparent activation energies, of silanes with silica's OH and of water with Al–CH₃, with zero-point terms added, r²SCAN+rVV10 was off by 0.27 eV on average (31% of their mean size), and too low in 2. On the same structures the error was 0.26 eV (30%) in HSE06-D3(BJ), 0.28 eV (33%) in rev-vdW-DF2, 0.48 eV (56%) in RPBE. Of 5 differences over 0.3 eV between those cases, r²SCAN+rVV10 had the right sign in 3, and was off by 0.45 eV (55%) on average. One reference was measured in supercritical CO₂, and one is our slope through two measured rates. No barrier of a metal precursor, or on a nitride, was checked. As a rough test of energies, one molecule's ligand exchanges in r²SCAN+rVV10 released this share of a whole cycle's measured heat, which includes the film's condensation: 72% for Al₂O₃. RPBE has no dispersion term, so can put a state that dispersion binds, as it does a large adsorbed molecule, far too high. The methods' agreement is therefore also counted without it. A value “on a cluster” is a hybrid's on the slab, corrected to the named method on a cluster that is cut from it, and so isn't independent of that hybrid's."}, {"for": ["SiCl₄"], "about": "Plane-wave PAW DFT on slabs in the DFT code, with no zero-point terms. A learned potential proposed the structures, r²SCAN+rVV10 converged them, and any other method is a single point on those. This sort of step missed our check against measurements. Against 4 measured apparent activation energies, of silanes with silica's OH and of water with Al–CH₃, with zero-point terms added, r²SCAN+rVV10 was off by 0.27 eV on average (31% of their mean size), and too low in 2. On the same structures the error was 0.26 eV (30%) in HSE06-D3(BJ), 0.28 eV (33%) in rev-vdW-DF2, 0.48 eV (56%) in RPBE. Of 5 differences over 0.3 eV between those cases, r²SCAN+rVV10 had the right sign in 3, and was off by 0.45 eV (55%) on average. One reference was measured in supercritical CO₂, and one is our slope through two measured rates. No barrier of a metal precursor, or on a nitride, was checked. As a rough test of energies, one molecule's ligand exchanges in r²SCAN+rVV10 released this share of a whole cycle's measured heat, which includes the film's condensation: 72% for Al₂O₃. RPBE has no dispersion term, so can put a state that dispersion binds, as it does a large adsorbed molecule, far too high. The methods' agreement is therefore also counted without it."}], "members": [{"member": "Si(nPr)Cl₃", "note": "Its own record lists a doubt. In RPBE another of its products lies lower.", "r²SCAN+rVV10": -0.22, "HSE06-D3(BJ)": -0.4, "rev-vdW-DF2": -0.18, "RPBE": 0.72, "ωB97M-V": -0.32}, {"member": "SiCl₄", "note": "Its own record lists a doubt.", "r²SCAN+rVV10": -0.32, "HSE06-D3(BJ)": -0.5, "rev-vdW-DF2": -0.29, "RPBE": 0.32, "ωB97M-V": -0.37}, {"member": "SiHCl₃", "note": "Its own record lists a doubt. A deeper minimum, in which a bond had already parted, isn't counted.", "r²SCAN+rVV10": -0.16, "CCSD(T) on a cluster": -0.27, "HSE06-D3(BJ)": -0.32, "rev-vdW-DF2": -0.15, "RPBE": 0.31, "ωB97M-V": -0.23}, {"member": "SiH₂Cl₂", "note": "Its own record lists a doubt.", "r²SCAN+rVV10": -0.03, "HSE06-D3(BJ)": -0.16, "rev-vdW-DF2": -0.04, "RPBE": 0.36, "ωB97M-V": -0.08}, {"member": "SiMe₃Cl", "r²SCAN+rVV10": 0.34, "CCSD(T) on a cluster": 0.21, "HSE06-D3(BJ)": 0.2, "rev-vdW-DF2": 0.35, "RPBE": 0.99, "ωB97M-V": 0.27}, {"member": "Si₂Cl₆", "note": "Its own record lists a doubt.", "r²SCAN+rVV10": -0.33, "CCSD(T) on a cluster": -0.46, "HSE06-D3(BJ)": -0.55, "rev-vdW-DF2": -0.28, "RPBE": 0.59, "ωB97M-V": -0.42}], "agreement": {"margin": 0.03, "all methods but RPBE and CCSD(T) on a cluster": {"on_each_member's_sign": {"agree": 5, "disagree": 0, "too_close_to_tell": 1}, "on_each_pair's_order": {"agree": 13, "disagree": 0, "too_close_to_tell": 2}}, "all methods": {"on_each_member's_sign": {"agree": 1, "disagree": 5}, "on_each_pair's_order": {"agree": 9, "disagree": 5, "too_close_to_tell": 1}}, "HSE06-D3(BJ) against r²SCAN+rVV10": {"on_each_member's_sign": {"agree": 5, "disagree": 0, "too_close_to_tell": 1}, "on_each_pair's_order": {"agree": 14, "disagree": 0, "too_close_to_tell": 1}, "mean_difference": -0.168, "mean_absolute_difference_as_percent_of_the_mean_size": 72.1, "mean_absolute_difference_in_changes_between_members_as_percent_of_their_mean_size": 13.8}, "rev-vdW-DF2 against r²SCAN+rVV10": {"on_each_member's_sign": {"agree": 5, "disagree": 0, "too_close_to_tell": 1}, "on_each_pair's_order": {"agree": 13, "disagree": 0, "too_close_to_tell": 2}, "mean_difference": 0.0217, "mean_absolute_difference_as_percent_of_the_mean_size": 10.7, "mean_absolute_difference_in_changes_between_members_as_percent_of_their_mean_size": 9.6}, "ωB97M-V against r²SCAN+rVV10": {"on_each_member's_sign": {"agree": 5, "disagree": 0, "too_close_to_tell": 1}, "on_each_pair's_order": {"agree": 14, "disagree": 0, "too_close_to_tell": 1}, "mean_difference": -0.0717, "mean_absolute_difference_as_percent_of_the_mean_size": 30.7, "mean_absolute_difference_in_changes_between_members_as_percent_of_their_mean_size": 8.6}, "RPBE against r²SCAN+rVV10": {"on_each_member's_sign": {"agree": 1, "disagree": 4, "too_close_to_tell": 1}, "on_each_pair's_order": {"agree": 9, "disagree": 4, "too_close_to_tell": 2}, "mean_difference": 0.668, "mean_absolute_difference_as_percent_of_the_mean_size": 286.4, "mean_absolute_difference_in_changes_between_members_as_percent_of_their_mean_size": 96.0}, "CCSD(T) on a cluster against r²SCAN+rVV10": {"on_each_member's_sign": {"agree": 3, "disagree": 0}, "on_each_pair's_order": {"agree": 3, "disagree": 0}, "mean_difference": -0.123, "mean_absolute_difference_as_percent_of_the_mean_size": 44.6, "mean_absolute_difference_in_changes_between_members_as_percent_of_their_mean_size": 3.0}}}]}